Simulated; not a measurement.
{"formula": "RuSe2", "space_group": "Pa-3", "property": "relaxed structure and ground state", "method": {"name": "PBE", "program": "dft", "in_general": "The crystal is relaxed with density functional theory in a plane-wave PAW code, using PBE, a GGA functional, with spin. DFT starts from a learned potential's guess (PET-MAD or PET-OMat) where that lies near the starting structure, and from the starting structure too where the guess goes far. A few collinear magnetic orders are tried wherever a moment survives, and the relaxation keeps the starting symmetry unless such an order lowers it. All this is at 0 K, for perfectly ordered crystals, without zero-point energy, spin–orbit coupling, a Hubbard U or long-range dispersion forces."}, "values": {"volume_Å3_per_atom": 17.98, "density_g_per_cm3": 7.97, "formation_energy_eV_per_atom": -0.417, "band_gap_eV": 0.26, "least_direct_gap_eV": 0.61, "magnetic_order": "none"}, "structure": {"cell": {"a": 5.998}, "sites": [["Ru", "4a", 0, 0, 0], ["Se", "8c", 0.3791, 0.3791, 0.3791]], "relaxed_in": "PBE", "starting_structure": "a measured one from the Crystallography Open Database", "before_relaxation": {"space_group": "Pa-3", "cell": {"a": 5.934}, "sites": [["Ru", "4a", 0, 0, 0], ["Se", "8c", 0.3807, 0.3807, 0.3807]]}}, "measured": ["Measured at an unlisted temperature: a = 5.934 Å (Lutz et al., Acta Crystallographica C, 1990; COD 9014395). The relaxed volume is 3.3% larger. In the measured cell, the relaxed fractional coordinates put every atom within 0.02 Å of its measured place."], "notes_on_the_results": {"notes": ["Relaxed RuSe₂: space group Pa-3, 12 atoms in the primitive cell, 17.98 Å³ per atom, 7.97 g/cm³", "Neighbours: Ru has 6 Se at 2.49 Å [RuSe₆ octahedron, angles 85 to 95°]. Se has 3 Ru at 2.49 Å and 1 Se at 2.51 Å.", "Formation energy: −0.417 eV per atom, from hcp Ru (space group P6_3/mmc) and trigonal Se (space group P3_121).", "Magnetism: no moments survive from a start with parallel spins.", "Band gap (PBE): 0.26 eV, indirect, from a point near k = (0.41, 0, 0) to Γ. The least direct gap is 0.61 eV, at Γ. Here k is in the reciprocal axes of the conventional cell."]}, "run_times": {"this_calculation": ["PBE single point, 5 runs (12 atoms): from 4 s (54 k-points, light settings) to 8 s (250 k-points) on 4 vCPUs, summing to 30 s.", "PBE relaxation (12 atoms, 5×5×5 k-mesh, 5 steps): 7 s on 4 vCPUs (AMD EPYC).", "PBE single point with band energies, 2 runs (12 atoms, 108 k-points): 8 s (bands at 15 k-points) and 13 s (bands at 66 k-points) on 4 vCPUs (Intel Xeon).", "Together these used 3.9 vCPU-minutes."]}}